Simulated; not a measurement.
{"formula": "WS2", "space_group": "P6_3/mmc", "property": "point defect", "of": {"defect": "interstitial Al"}, "method": {"name": "r²SCAN+rVV10 supercell at one k-point, searched from several starting structures in PBEsol, corrected for its size, and set against HSE06's band edges, with the energies of the states that are stable or nearly so from a larger supercell of 114 atoms", "program": "VASP 6.6.1, with our DFT code for the band edges and the permittivity, and pydefect 0.10.1 for the correction", "known_error": "This sort of defect wasn't checked systematically, but donors' levels deeper than 0.1 eV were 0.4 eV from measured ones on average, and anion vacancies' 0.6 eV; formation energies were 0.5 eV off for Schottky and Frenkel pairs, nearly all in halides, and a like calculation of neutral oxygen vacancies was 0.8 eV off; those tests had no larger supercell."}, "notes": ["Charges from +3 to +1 were calculated, in a supercell of 54 atoms whose images lie 9.5 Å apart. There, at one mean-value k-point, away from Γ, VASP relaxed ten defect structures with PBEsol, and then, with r²SCAN+rVV10, the best at each charge that the defect held. A relaxation stops, often at its first step in the second functional, once it is predicted to gain under 4 meV more in the first or 8 meV in the second, and that gain is counted. One that runs out of steps may have up to 50 meV left. The size correction (after Kumagai and Oba) uses a static permittivity of 5.4 to 13.3 by axis.", "The remaining notes are on the crystal's structure and ground state.", "The gap in r²SCAN+rVV10 is typically 20 to 30% too narrow, by our tests."], "caution": "Some of these results are doubtful; see the notes after them.", "values": {"host_band_gap_eV": 1.58, "stable_charges": [3, 2, 1, 0], "further_charges_may_be_stable": true, "transition_levels": [{"charges": "+3/+2", "above_valence_band_eV": 0.04, "below_conduction_band_eV": 1.54}, {"charges": "+2/+1", "above_valence_band_eV": 0.4, "below_conduction_band_eV": 1.18}, {"charges": "+1/0", "above_valence_band_eV": 1.5, "below_conduction_band_eV": 0.08, "kind": "shallow donor"}], "formation_energy_with_fermi_level_at_valence_band_top_eV": {"+3": 1.96, "+2": 2.0, "+1": 2.4, "0": 3.9}, "formation_energy_with_fermi_level_in_mid_gap_eV": 3.18, "growth_for_these_energies": {"favours_the_defect": "most", "chemical_potentials_from_elements_at_0_K_eV": {"Al": -1.09}, "in_equilibrium_with": ["elemental W", "solid Al₂S₃ from the Materials Project"]}, "unpaired_electrons": {"+3": 0, "+2": 1, "+1": 0}, "capture_of_a_carrier": {"charge_before": 2, "captures": "electron", "zero_phonon_line_eV": 1.18, "relaxation_energy_eV": 0.02, "mean_phonon_energy_meV": null, "huang_rhys_factor": null, "classical_barrier_to_nonradiative_capture_eV": null, "emission_peak_if_radiative_eV": 1.15, "emission_width_at_300_K_eV": 0.08}}, "structure": {"cell": {"a": 3.17, "c": 12.492}, "sites": [["W", "2c", "1/3", "2/3", 0.25], ["S", "4f", "1/3", "2/3", 0.6249]], "relaxed_in": "r²SCAN+rVV10", "starting_structure": "a measured one from the Crystallography Open Database"}, "ground_state": {"method": "r²SCAN+rVV10", "program": "our DFT code", "energy_above_hull_meV_per_atom": 0, "magnetic_order": "none"}, "notes_on_the_results": {"notes": ["Aligned by the mean electrostatic potential, HSE06's valence-band top lies 0.23 eV below r²SCAN+rVV10's, and its conduction-band bottom 0.20 eV above r²SCAN+rVV10's, whose gap is 1.15 eV with the supercell's settings. These values leave out spin–orbit coupling, which narrows the ground state's gap by 0.05 eV. Unless it is said below, a deep level stays put while those edges move, so its depth changes by that edge's shift.", "With r²SCAN+rVV10, VASP also relaxed the states that are stable or nearly so in a larger supercell, of 114 atoms whose images lie 13.8 Å apart, and corrected them likewise. That changed their energies by +0.58 eV at +3, +0.21 eV at +2 and −0.03 eV at +1. The results include those changes, while the structures, the relaxation that follows a capture and any other state's energy are the first cell's. Counting from the valence-band top, the first cell alone gave (+3/+2) at 0.40 eV; (+2/+1) at 0.64 eV; (+1/0) shallow, about 0.076 eV from the conduction-band bottom by a hydrogen-like model. A still larger cell might move (+3/+2) and (+2/+1) by up to as much again, either way.", "The level (+1/0) is shallow: no supercell had that charge, and a hydrogen-like model with a calculated band mass of 0.55 free-electron masses binds it by roughly 0.076 eV.", "At a charge of +3, it has 6 S at 2.39 to 2.41 Å. At a charge of +2, with one unpaired electron and 79% of the atoms' spin on one Al and six W, it has 6 S at 2.43 Å. At a charge of +1, it has 6 S at 2.45 Å.", "From its element at 0 K, whatever else that would form, it costs 1.09 eV less.", "At a charge of +2 the defect can capture an electron from the conduction-band bottom, which frees 1.18 eV. The atoms then move, by 2.0 amu^½ Å in mass-weighted distance, and give 0.02 eV to phonons, so the emission peaks at 1.15 eV. They relax too little within the cell for the phonons' energy to be told from noise, but by a classical estimate the band is 0.08 eV wide at half its height at 300 K. As it came, that energy is 32 meV, for a Huang–Rhys factor of 0.8, which is only for information. The two states' parabolas cross 14.1 eV up, which is the classical barrier to capture without light. Any error in HSE06's gap passes into these energies. With so little relaxation the barrier can't be told from noise either. In our tests in GaN, this method's emission peaks were 0.15 to 0.9 eV too low.", "No run was made at a charge of 0, so a deeper state there isn't ruled out. No run was made at a negative charge, since the search stops where PBEsol shows no level of the defect's own for more electrons, so such a state isn't ruled out. That near the valence-band top, and at so high a charge, (+3/+2) may not lie in the gap at all, given the error of the correction for the cell's size.", "The level (+3/+2) lies inside r²SCAN's own valence band, and would leave the gap if it moved with that edge to HSE06's. Each charge's spin was chosen at a k-point that splits degenerate levels, and in PBEsol unless another came close there, so a higher one may be the true one. Only its likeliest places were calculated, so a lower one may have been missed. Only the nearest neighbours are listed, so longer bonds may be left out.", "The functionals r²SCAN+rVV10, HSE06 and DD-RSH-CAM agree that this defect can turn positive (a donor level), and that it is stable at a charge of +3, +2, +1 and 0. A level counts here however deep it is, and needn't dope the crystal. Further charges may be stable in each. Of the levels that can be compared, (+3/+2) differs most: r²SCAN+rVV10, HSE06 and DD-RSH-CAM put it 3%, 4% and 4% of the way up their gaps, and differ by 1% of the gap. These results aren't independent: each hybrid starts from r²SCAN+rVV10's structures and spins and tries no other charge, and r²SCAN+rVV10 takes HSE06's band edges.", "Across a series of dopants between the atoms in this crystal, r²SCAN+rVV10, HSE06 and DD-RSH-CAM only partly agree on the trend of the levels that all three give as values. Among 6 dopants, 10 pairs of those levels have the same charges and lie at least 5% of the gap apart in some functional, and all three put 7 of these pairs in the same order. That leaves out any level that one of them doesn't settle, on which they may agree less. On whether a dopant can turn positive, negative, both or neither anywhere in the gap, they agree for 10 of the 11 whose stable charges all three give."]}, "run_times": {"this_property": ["Our DFT code, r²SCAN single point, 2 runs (6 atoms): 5 s (98 k-points) and 5 s (432 k-points) on 4 vCPUs (AMD EPYC).", "Our DFT code, r²SCAN single point with band energies, 4 runs (6 atoms): from 4 s (98 k-points, bands at 7 k-points) to 5 s (98 k-points, bands at 21 k-points) on 4 vCPUs (AMD EPYC), summing to 18 s.", "Our DFT code, HSE06 single point with band energies (6 atoms, 243 k-points, bands at 4 k-points): 33 s on 16 vCPUs (AMD EPYC).", "Our DFT code, r²SCAN DFPT Γ-point phonons, permittivity and Born charges with their ground state (6 atoms, 243 k-points, further k-points of its own for the field's response): 18 s on 16 vCPUs (AMD EPYC).", "pydefect, finite-size charge corrections, 18 runs: 2 to 3 s each on 4 vCPUs (AMD EPYC), summing to 51 s.", "Its runs, timed or not, include those on the perfect crystal, and any on an element, but not those behind its hull of competing phases."]}}